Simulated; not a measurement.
{"material": "amorphous SiO₂/largely crystalline HfO₂ with an oxide layer of 50% La and 50% Na, at 10.9×10¹⁴ cations/cm²", "family": "thinner and thicker dipole layers between amorphous silica and largely crystalline hafnia", "design": {"dopant": "Na", "codopant": "La", "share": 50, "cations": 12}, "added_cations_1e14_per_cm2": {"La": 5.44, "Na": 5.44}, "method": "Learned potentials made this structure. NEP89 quenched the two films, and PET-MAD relaxed them, and then, with every mass set to 25 u, melted the middle of the stack at 5000 K, held it at 3200 K for 4.5 ps, cooled it to 1400 K in 9 ps and then to 100 K, and relaxed it. r²SCAN at 500 eV (PAW, Γ point, dipole correction) then relaxed it for up to 12 steps, towards 0.12 eV/Å. Atoms tagged 0 stayed where the potentials put them, and those tagged 2 moved as one body. The undoped stacks' and crystalline oxides' values were calculated beforehand in the DFT code, with the same PAW files. A threshold shift is the vacuum step of a blank, which is the same stack with a layer of HfO₂, less this stack's. The blank's layer has as many cations as this one. What HSE06 adds to the blank is taken from a blank with eight. No cell was tested for whether bonds still join the silica to the hafnia.", "check_against_measurements": "At this dose the method failed its check. With La, Al and Y, mean shifts from the blank were 0.37 V off, where predicting no shift gives 0.29, though the three came out in the measured order. From the stack with no layer, which wasn't the check's zero, they were 0.20 V off. The measured values were interpolated or scaled from other doses, and the other elements and quantities are unchecked at this one. Measured with La alone, in other stacks: −55 mV for each 10¹⁴/cm² (Suarez-Segovia et al., IEEE Electron Device Letters), and −0.35 V from a cap of unknown dose (Sato et al., VLSI Symposium 2008). No measured shift was compared for Na.", "limits": "There is no silicon channel, gate metal or fixed charge, and the layer was put at the interface by hand. The potentials have no explicit long-range electrostatics. PET-MAD's energies favour large dipoles more than r²SCAN's do, so it probably exaggerates differences between layers. The slab's free faces can set its gap. The melt's height is fixed by an assumed volume for each oxide, which the added thickness mostly repeats.", "note": "This is one small glass. Its step scatters from glass to glass by 0.6 to 1.2 V, depending on the layer, so only the mean of many is a prediction. A state's shares are as the DFT code divides it among the atoms, and another division would give other shares.", "zero_of_the_shifts": "The blank only adds HfO₂ to HfO₂, which should shift nothing, yet its vacuum step lies 0.41 ± 0.05 V from that of the stack with no layer, for an unknown cause. So the zero of these shifts is unsure by about that much, and those from the blank were mostly more negative than the measured ones.", "threshold_shift_of_all_cells_V": {"mean": -1.613, "standard_error": 0.081, "cells": 126, "mean_from_the_stack_with_no_layer": -1.198}, "r2SCAN": {"vacuum_step_hafnia_less_silica_eV": -0.562, "slab_gap_eV": 4.01, "highest_filled_state_shares": {"O": 0.92, "Si": 0.01, "Hf": 0.01, "Na": 0.02, "La": 0.05}, "lowest_empty_state_shares": {"O": 0.39, "Si": 0.0, "Hf": 0.61, "Na": 0.0, "La": 0.0}, "threshold_shift_V": -1.046, "largest_force_left_eV_per_angstrom": 0.093, "dopants": {"La": {"effective_coordination_number": 5.58, "oxygen_bond_angstrom": 2.459, "share_of_its_oxygens_on_Si": 0.5, "share_of_its_oxygens_on_Hf": 0.54}, "Na": {"effective_coordination_number": 4.45, "oxygen_bond_angstrom": 2.385, "share_of_its_oxygens_on_Si": 0.7, "share_of_its_oxygens_on_Hf": 0.35}}, "Si_O_Si_bridges": 40, "oxygens_on_one_Si": 16, "O_O_bonds": 0}, "structure_from_the_learned_potentials": {"cell_angstrom": [10.5, 10.5, 30.0], "elements": "O Si O O O O Si O O O Si O O O Si O O Si O Si O Si O O O Si O Si Si O Si Si O O O O Si O O O O O Si O O O O O Si Si Si Si O O O O O O O O Si O O Si Si Si O O Si O Si O Hf O O O Hf Hf Hf O O O Hf Hf O O O Hf Hf O O Hf O O O O Hf O O Hf Hf Hf O O O O O O Hf O Hf O O O O O Hf O Hf Hf O Hf O Hf O O O O O O Hf O Hf O O O O O Hf Hf O O O O Na La Na O O O La La O Na O Na La Na Na La O O O La O O O O", "tags": "101011110110010110111010100010111101110000100001001010100100000101101100222222211122122112121111122112221122211121212121212121212211221212111211111111111111111111111111", "positions_angstrom": [[6.7, 3.729, 13.615], [9.276, 6.598, 8.847], [4.406, 8.828, 11.509], [2.996, 5.014, 5.13], [6.258, 10.4, 10.74], [9.882, 9.882, 14.811], [7.088, 6.284, 10.881], [1.629, 0.285, 18.746], [1.563, 6.036, 6.861], [8.612, 6.15, 10.24], [2.934, 0.422, 17.744], [9.256, 2.443, 7.414], [2.486, 1.594, 8.854], [5.837, 1.415, 13.664], [8.118, 1.306, 7.303], [7.125, 2.252, 11.338], [6.981, 8.033, 15.7], [5.619, 5.34, 8.401], [2.01, 8.494, 10.887], [3.192, 9.495, 10.554], [7.286, 5.776, 12.38], [3.418, 9.474, 7.384], [2.912, 0.434, 11.312], [8.483, 7.932, 8.328], [2.082, 9.277, 14.507], [4.455, 5.193, 5.833], [5.246, 6.572, 5.47], [1.819, 4.564, 6.197], [6.085, 2.58, 12.592], [4.248, 5.209, 7.491], [1.718, 1.287, 11.987], [1.677, 2.752, 9.65], [0.726, 0.376, 12.874], [6.517, 9.153, 13.177], [0.328, 7.123, 8.793], [6.746, 7.847, 10.891], [0.626, 9.492, 13.858], [2.662, 3.762, 10.427], [0.644, 3.569, 8.702], [4.739, 2.2, 7.547], [10.146, 8.079, 6.419], [4.772, 8.794, 6.808], [6.019, 9.086, 11.633], [6.522, 4.073, 7.882], [7.016, 1.912, 6.269], [3.622, 9.763, 8.987], [6.17, 6.789, 7.929], [8.901, 0.425, 10.788], [5.922, 2.996, 6.791], [5.887, 7.631, 6.555], [7.477, 0.915, 10.353], [8.675, 8.676, 6.903], [3.24, 5.184, 12.582], [8.685, 10.321, 6.952], [0.814, 1.98, 10.796], [0.257, 4.085, 6.094], [2.465, 3.141, 6.718], [0.29, 8.078, 13.152], [2.119, 8.528, 7.237], [7.323, 1.287, 8.718], [10.026, 3.853, 7.548], [3.101, 0.407, 6.651], [5.366, 3.873, 5.531], [5.96, 8.838, 14.71], [0.922, 7.451, 7.3], [8.055, 4.715, 13.444], [2.4, 2.539, 12.784], [9.201, 5.213, 7.948], [3.27, 3.731, 11.97], [5.942, 5.45, 10.012], [3.167, 1.871, 7.399], [7.318, 8.254, 6.065], [9.646, 2.457, 23.34], [8.292, 9.461, 24.801], [3.041, 5.957, 24.811], [8.291, 5.957, 24.802], [9.659, 5.956, 23.334], [6.99, 4.205, 24.44], [9.659, 9.458, 23.332], [9.327, 5.922, 21.138], [6.729, 5.964, 21.015], [9.215, 4.221, 19.18], [1.744, 7.707, 24.441], [6.996, 7.708, 24.432], [10.279, 6.063, 17.227], [8.233, 0.721, 22.851], [5.842, 2.459, 24.869], [0.11, 2.733, 19.508], [7.844, 7.697, 20.658], [2.983, 4.2, 22.86], [1.352, 7.465, 19.535], [1.737, 0.709, 24.448], [3.954, 1.006, 18.966], [4.154, 9.546, 21.243], [3.834, 5.896, 21.075], [4.92, 5.931, 17.33], [6.345, 1.72, 15.735], [0.589, 2.457, 24.87], [5.512, 4.205, 23.056], [5.5, 2.486, 19.237], [2.911, 4.021, 20.755], [4.407, 5.958, 23.338], [0.263, 4.205, 23.058], [5.851, 5.962, 24.86], [6.908, 2.235, 20.644], [9.373, 2.547, 21.229], [2.995, 7.71, 22.856], [5.511, 0.711, 23.056], [4.395, 2.459, 23.347], [1.646, 9.535, 20.93], [2.872, 0.626, 20.745], [4.252, 7.747, 19.268], [5.852, 9.456, 24.862], [0.49, 2.865, 17.572], [5.522, 7.709, 23.044], [2.628, 1.431, 16.536], [6.99, 0.71, 24.439], [3.011, 5.526, 15.395], [4.406, 9.459, 23.34], [0.172, 9.298, 19.449], [3.033, 2.46, 24.829], [2.976, 7.891, 20.729], [8.234, 4.198, 22.852], [7.898, 4.266, 20.734], [0.6, 5.961, 24.865], [9.43, 9.476, 21.204], [3.04, 9.46, 24.812], [1.675, 2.299, 20.746], [0.263, 0.712, 23.057], [2.982, 0.721, 22.861], [5.348, 5.977, 19.248], [3.969, 3.961, 19.046], [1.738, 4.204, 24.447], [8.283, 2.459, 24.82], [3.585, 9.547, 17.308], [0.274, 7.708, 23.048], [4.231, 2.414, 21.169], [8.246, 7.71, 22.847], [8.214, 0.667, 20.752], [10.386, 6.026, 19.182], [7.027, 9.633, 20.228], [0.599, 9.455, 24.863], [6.816, 7.314, 18.887], [9.293, 7.756, 19.305], [8.993, 1.403, 13.202], [2.679, 7.36, 13.026], [10.251, 9.052, 10.947], [5.1, 3.25, 16.058], [10.264, 9.213, 17.442], [9.582, 0.834, 19.226], [5.42, 5.575, 15.225], [5.777, 9.266, 18.089], [6.318, 1.313, 17.814], [9.051, 4.109, 16.651], [5.708, 10.213, 15.58], [2.946, 7.634, 16.47], [2.82, 3.913, 16.819], [3.594, 0.442, 14.647], [9.301, 3.266, 10.808], [10.224, 0.839, 16.65], [8.283, 1.952, 15.74], [8.159, 5.494, 14.862], [1.292, 4.6, 19.714], [9.293, 7.603, 15.838], [6.534, 4.225, 19.133], [4.763, 3.135, 11.873], [4.661, 7.879, 14.483], [9.247, 3.864, 12.885]]}, "structure_after_r2SCAN": {"cell_angstrom": [10.5, 10.5, 30.0], "elements": "O Si O O O O Si O O O Si O O O Si O O Si O Si O Si O O O Si O Si Si O Si Si O O O O Si O O O O O Si O O O O O Si Si Si Si O O O O O O O O Si O O Si Si Si O O Si O Si O Hf O O O Hf Hf Hf O O O Hf Hf O O O Hf Hf O O Hf O O O O Hf O O Hf Hf Hf O O O O O O Hf O Hf O O O O O Hf O Hf Hf O Hf O Hf O O O O O O Hf O Hf O O O O O Hf Hf O O O O Na La Na O O O La La O Na O Na La Na Na La O O O La O O O O", "tags": "101011110110010110111010100010111101110000100001001010100100000101101100222222211122122112121111122112221122211121212121212121212211221212111211111111111111111111111111", "positions_angstrom": [[6.45, 3.589, 13.413], [9.276, 6.598, 8.847], [4.346, 8.72, 11.362], [2.996, 5.014, 5.13], [6.219, 10.313, 10.594], [9.459, 9.9, 14.381], [7.06, 6.244, 10.832], [1.104, 0.227, 18.269], [1.563, 6.036, 6.861], [8.591, 6.124, 10.218], [2.391, 0.47, 17.275], [9.256, 2.443, 7.414], [2.486, 1.594, 8.854], [5.502, 1.292, 13.392], [8.118, 1.306, 7.303], [7.127, 2.114, 11.3], [6.611, 7.881, 15.438], [5.619, 5.34, 8.401], [1.891, 8.488, 10.768], [3.122, 9.438, 10.523], [7.183, 5.7, 12.315], [3.418, 9.474, 7.384], [2.895, 0.375, 11.315], [8.483, 7.932, 8.328], [1.573, 8.979, 14.454], [4.455, 5.193, 5.833], [5.246, 6.572, 5.47], [1.819, 4.564, 6.197], [5.913, 2.433, 12.364], [4.248, 5.209, 7.491], [1.716, 1.264, 11.955], [1.667, 2.757, 9.643], [0.712, 0.383, 12.846], [6.404, 9.109, 13.03], [0.328, 7.123, 8.793], [6.73, 7.799, 10.795], [0.284, 9.415, 13.594], [2.559, 3.862, 10.407], [0.644, 3.569, 8.702], [4.739, 2.2, 7.547], [10.146, 8.079, 6.419], [4.772, 8.794, 6.808], [5.929, 9.012, 11.487], [6.522, 4.073, 7.882], [7.016, 1.912, 6.269], [3.622, 9.763, 8.987], [6.17, 6.789, 7.929], [8.89, 0.332, 10.708], [5.922, 2.996, 6.791], [5.887, 7.631, 6.555], [7.458, 0.813, 10.295], [8.675, 8.676, 6.903], [3.579, 5.062, 12.606], [8.685, 10.321, 6.952], [0.81, 1.952, 10.762], [0.257, 4.085, 6.094], [2.465, 3.141, 6.718], [-0.091, 8.072, 12.78], [2.119, 8.528, 7.237], [7.323, 1.287, 8.718], [10.026, 3.853, 7.548], [3.101, 0.407, 6.651], [5.366, 3.873, 5.531], [5.682, 8.791, 14.474], [0.922, 7.451, 7.3], [7.812, 4.568, 13.372], [2.411, 2.551, 12.698], [9.201, 5.213, 7.948], [3.328, 3.689, 11.864], [5.897, 5.415, 9.998], [3.167, 1.871, 7.399], [7.318, 8.254, 6.065], [9.02, 2.495, 22.866], [7.665, 9.499, 24.326], [2.415, 5.994, 24.336], [7.665, 5.994, 24.327], [9.033, 5.994, 22.859], [6.364, 4.242, 23.965], [9.033, 9.496, 22.857], [8.692, 5.978, 20.69], [6.101, 5.997, 20.572], [8.593, 4.28, 18.716], [1.118, 7.744, 23.966], [6.37, 7.745, 23.957], [9.901, 6.057, 16.835], [7.607, 0.759, 22.376], [5.215, 2.497, 24.394], [-0.487, 2.811, 19.09], [7.229, 7.727, 20.208], [2.357, 4.237, 22.385], [0.735, 7.511, 19.107], [1.11, 0.747, 23.973], [3.377, 1.068, 18.492], [3.559, 9.571, 20.741], [3.239, 5.938, 20.602], [4.224, 5.886, 16.868], [5.93, 1.73, 15.419], [-0.037, 2.495, 24.395], [4.886, 4.242, 22.581], [4.901, 2.55, 18.802], [2.302, 4.048, 20.297], [3.781, 5.995, 22.863], [-0.363, 4.242, 22.583], [5.225, 6.0, 24.386], [6.312, 2.301, 20.2], [8.762, 2.589, 20.77], [2.369, 7.747, 22.381], [4.885, 0.749, 22.581], [3.768, 2.496, 22.872], [1.034, 9.581, 20.495], [2.276, 0.648, 20.266], [3.547, 7.76, 18.727], [5.226, 9.493, 24.387], [0.022, 2.935, 17.198], [4.896, 7.746, 22.569], [2.033, 1.454, 16.06], [6.364, 0.748, 23.964], [2.279, 5.735, 14.904], [3.78, 9.496, 22.865], [-0.432, 9.325, 19.015], [2.406, 2.498, 24.354], [2.359, 7.93, 20.263], [7.608, 4.236, 22.377], [7.267, 4.317, 20.269], [-0.026, 5.998, 24.39], [8.818, 9.517, 20.737], [2.414, 9.498, 24.337], [1.09, 2.312, 20.259], [-0.363, 0.749, 22.582], [2.356, 0.758, 22.386], [4.693, 6.016, 18.796], [3.318, 3.988, 18.576], [1.112, 4.242, 23.972], [7.657, 2.497, 24.345], [3.102, 9.646, 16.779], [-0.353, 7.746, 22.572], [3.635, 2.447, 20.703], [7.62, 7.747, 22.372], [7.623, 0.727, 20.277], [9.793, 6.073, 18.775], [6.43, 9.68, 19.827], [-0.027, 9.492, 24.388], [6.148, 7.357, 18.477], [8.665, 7.783, 18.825], [8.706, 1.212, 13.046], [2.287, 7.122, 13.007], [10.184, 8.998, 10.674], [4.642, 3.271, 15.668], [9.738, 9.224, 17.014], [9.039, 0.877, 18.778], [5.122, 5.585, 14.863], [5.203, 9.35, 17.743], [5.81, 1.343, 17.481], [8.665, 4.084, 16.356], [5.448, 10.162, 15.342], [2.374, 7.58, 16.42], [2.302, 3.989, 16.273], [3.22, -0.003, 14.53], [9.294, 3.121, 10.857], [9.831, 0.872, 16.233], [7.859, 1.943, 15.443], [7.733, 5.36, 14.775], [0.628, 4.664, 19.432], [8.94, 7.586, 15.448], [5.901, 4.288, 18.676], [4.709, 2.96, 11.452], [4.341, 7.918, 14.188], [9.091, 3.78, 12.92]]}, "run_times": ["melt and quench of 2 cells with the learned potential PET-MAD, 64 runs (168 atoms): 3,001 to 10,819 s each on 4 vCPUs (AMD EPYC, Intel Xeon).", "r²SCAN relaxation, 126 runs (168 atoms): 140 to 1,086 s each on 16 vCPUs (AMD EPYC, Intel Xeon).", "HSE06 single point, 4 runs (168 atoms): 629 to 934 s each on 16 vCPUs (AMD EPYC, Intel Xeon)."]}